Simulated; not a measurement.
{"property": "adsorption energy", "adsorbate": "Al(NMe2)3", "adsorbate_name": "tris(dimethylamido)aluminium", "adsorbate_formula": "C6H18AlN3", "surface": "TiN(111), with a full layer of NH in the places of the next N", "series": ["Adsorption of compounds of Al on TiN(111), with a full layer of NH in the places of the next N, changing the ligands"], "definition": "The energy of the slab with one adsorbate, less those of the relaxed clean slab and the free adsorbate, so that a negative one means binding. It has no zero-point, thermal or spin–orbit term.", "method": "Plane-wave PAW DFT, with a dipole correction and Gaussian smearing of 0.2 eV, extrapolated to none. r²SCAN+rVV10 relaxed the slabs at a cutoff of 570 eV with a shifted 2×2 mesh, and their energies are single points with a shifted 3×3 mesh. rev-vdW-DF2 and vdW-DF2 each relaxed the lowest structure and its references again, with no search of its own (so a looser form may be lower in it) and with the slab scaled to its own lattice, at 510 eV (570 for vdW-DF2). The free adsorbate is in a box, at Γ with 0.01 eV of smearing, relaxed from a conformer that the learned potential OrbMol chose. The DFT code's cutoffs are the middle of a smooth edge, and its single points have its search for lower electronic states. The slab's runs have no spin.", "slab": "The slab was cut from the bulk crystal, with 7 atomic layers, of which 4 are Ti. The lowest 3 are held at the bulk's places. A held layer of O covers its back. Its cell has 48 Ti, 48 N, 12 H and 12 O, and one adsorbate on one side, which is 1.08 per nm².", "search": "The learned potential PET-MAD with D3 and another learned potential proposed poses from 240 starts and 48 further moves. DFT took a few steps in 10 trials, and went on to relax 4. The search was for the whole molecule, and didn't look for its reactions, whose products may lie much lower. Starts were put in contact, so a barrier may lie between the gas and a structure here.", "known_errors": "This sort of face wasn't checked against measurements. On others r²SCAN+rVV10 mostly bound small adsorbates too strongly, with mean errors of 23% for atoms, radicals and CO on bare metals, 31% for other molecules there and 41% on bare conducting compounds. Against the RPA on its own structures, on Cu, Ru, Mo and TiN, r²SCAN+rVV10 bound molecules more strongly by 0.42 eV on average (44%, in 38 cases), and atoms and radicals by 0.45 eV (12%, in 17). rev-vdW-DF2 did so by 21% and 13%. In 70 random cases, two searches that were at least as thorough as this one differed by over 0.05 eV in five (by up to 1.2 eV, or about 50%), and in a sixth only one of them found a minimum with the molecule whole. So a lower structure is missed in a few per cent or more. In 25 cases, 1.3 to 2 times the area moved the energy by 0.02 eV on average (1%), and 0.19 at most. On ten metallic faces two more held layers moved CO's and O's energies by 0.06 eV on average (2%), and by 0.13 at most.", "notes": ["The full, ordered layer is an idealised ending.", "The energies count from a single molecule, but its vapour can be largely dimers or larger clusters, from which it would bind less strongly."], "adsorption_energy_eV": {"r²SCAN+rVV10": -1.15, "rev-vdW-DF2": -0.96, "vdW-DF2": -0.44}, "agreement": "The 3 functionals agree on the sign. They span 0.71 eV, or 62% of r²SCAN+rVV10's value.", "log10_of_the_desorption_rate_per_s": {"about": "Only an estimate, which takes the binding energy for the barrier. Its prefactor of 1e16 per second is assumed, and could be off by two or three powers of ten. Each 0.1 eV of error in the energy is about another, and r²SCAN+rVV10 mostly binds too strongly, so the true rate is probably higher, and may lie outside the range. A reaction may come first.", "150 °C": {"r²SCAN+rVV10": 2, "range_over_the_functionals": [2, 11]}, "300 °C": {"r²SCAN+rVV10": 6, "range_over_the_functionals": [6, 12]}}, "in_r²SCAN+rVV10": {"geometry": {"about": "A bond here is a distance within 0.4 Å of the sum of two covalent radii, or 0.3 Å with H.", "binding": "Its Al is bonded to 1 N of the surface. It accepts 2 hydrogen bonds. Within the slab 1 Ti–H bond formed.", "bonds_to_the_surface": {"adsorbate Al (which had bonds to 3 N) to surface N (which had bonds to 1 H and 3 Ti)": {"ang": [1.96], "bond_index_ICOBI": [0.57]}}, "hydrogen_bonds_ang": [{"surface N–H···N": 1.72}, {"surface N–H···N": 1.75}], "height_of_its_lowest_Al_over_the_outermost_N_ang": 2.14, "its_most_changed_bonds_free_and_adsorbed_ang": {"Al–N": [[1.777, 1.886], [1.777, 1.875], [1.777, 1.846]], "C–N": [[1.447, 1.459], [1.447, 1.438], [1.447, 1.455], [1.447, 1.451]]}, "angles_free_and_adsorbed_deg": {"at its bonded Al": [[120.0, 120.0, 120.0], [104.6, 107.5, 115.2]]}, "largest_move_in_the_slab_but_for_H_ang": {"N": 0.28}, "shortest_distance_to_its_periodic_images_ang": 3.17}, "parts_of_the_energy_eV": {"straining_the_slab": 1.2, "straining_the_adsorbate": 1.66, "between_its_periodic_images_without_the_slab": -0.04, "joining_the_two_in_those_shapes": -3.97}, "rVV10's_term_within_the_whole_eV": -0.84, "bader_charges_e": {"net_on_the_adsorbate's_atoms": 0.16, "at_its_closest_bonds_before_and_after": {"adsorbate Al (which had bonds to 3 N)": [2.46, 2.51], "surface N (which had bonds to 1 H and 3 Ti)": [-1.45, -1.71]}}, "dipole_of_the_free_adsorbate_debye": 0.0, "work_function_clean_and_covered_eV": [2.49, 3.53], "other_relaxed_structures": [{"binding": "Its Al is bonded to 1 N of the surface. It accepts 2 hydrogen bonds. Within the slab 1 Ti–H bond formed.", "closest_bonds": ["adsorbate Al (which had bonds to 3 N) to surface N (which had bonds to 1 H and 3 Ti), 1.99 Å"], "energy_from_the_same_zero_eV": -1.11}, {"binding": "No atom of it is within bonding distance of the surface, and it has no ordinary hydrogen bond.", "energy_from_the_same_zero_eV": -0.94}], "structure": {"about": "In Å, from the slab's nearest atom, with z along the outward normal.", "cell_ang": [[10.347, 0.0, 0.0], [-5.174, 8.961, 0.0], [0.0, 0.0, 34.0]], "adsorbate": ["Al -0.24 -2.44 1.17", "C 2.57 -3.05 2.05", "N 1.14 -3.13 2.19", "C 0.81 -3.30 3.59", "H 3.07 -3.99 2.34", "H 2.87 -2.82 1.03", "H 3.01 -2.27 2.71", "H -0.26 -3.24 3.76", "H 1.29 -2.52 4.22", "H 1.16 -4.27 3.98", "C 0.84 -0.05 2.15", "N -0.38 -0.60 1.57", "C -1.51 0.12 2.10", "H 0.90 -0.19 3.24", "H 0.90 1.04 1.96", "H 1.73 -0.51 1.72", "H -1.38 1.21 1.99", "H -2.45 -0.14 1.59", "H -1.67 -0.06 3.18", "C -3.04 -3.01 2.05", "N -1.73 -3.47 1.62", "C -1.53 -4.83 2.10", "H -3.29 -2.04 1.62", "H -3.11 -2.92 3.15", "H -3.82 -3.72 1.74", "H -0.51 -5.16 1.93", "H -2.22 -5.53 1.60", "H -1.72 -4.92 3.19"], "nearest_atoms_of_the_slab": ["H 0.00 0.00 0.00", "H -2.14 -4.01 0.01", "H -2.38 -1.19 0.01", "H 2.90 -1.20 0.02", "H 2.88 -4.44 0.00", "N 0.27 -2.69 -0.71", "H 0.32 -5.72 0.03", "H 1.09 -3.23 -0.37", "H -2.30 1.69 0.02", "H -4.91 -2.78 0.03", "H -2.32 -7.28 0.03", "N 2.84 -4.27 -1.00", "N 2.87 -1.28 -0.99", "N 0.26 0.23 -1.01", "N -2.32 -4.27 -1.00", "N -2.30 -1.28 -1.00", "H -4.92 -5.77 0.03", "H -4.93 0.21 0.03", "N 0.28 -5.76 -0.98", "N -4.90 -2.77 -0.98", "N -2.31 -7.26 -0.98", "N -2.32 1.71 -1.00", "Ti 3.72 -2.78 -2.05", "Ti -1.44 -2.77 -2.04", "N -4.92 -5.76 -0.98", "N -4.90 0.21 -0.98", "Ti 1.13 -1.24 -2.02", "Ti -1.45 -5.75 -2.02"]}}, "as_the_other_functionals_relaxed_it": {"rev-vdW-DF2": {"lattice_longer_by_percent": 0.1, "bond_from_its_Al_to_N_ang": 1.97}, "vdW-DF2": {"lattice_longer_by_percent": 2.5, "bond_from_its_Al_to_N_ang": 2.03}}, "orbital_levels_from_the_vacuum_eV": {"about": "An empty level within 1.2 eV of the vacuum is left out.", "r²SCAN+rVV10": {"free_adsorbate": {"highest_filled": -4.85}}}, "runs_below": "They are those on the slab with its adsorbate, and any that ran out of memory. The references' had like inputs, and are left out with their warnings. The first steps were stopped after six on purpose, which the DFT code can call a failure.", "run_times": ["run in the DFT code that needed more memory: 45 s on 8 vCPUs (AMD EPYC).", "relaxations with a learned potential, and not DFT (148 atoms): 55 s on one shared H100.", "search for poses with the learned potential PET-MAD-S 1.6.0 and D3 (148 atoms): 1,659 s on 16 vCPUs (Intel Xeon).", "r²SCAN+rVV10 first steps from several poses in the DFT code, 3 runs (148 atoms): 805 to 3,274 s each on 8 vCPUs (Intel Xeon).", "r²SCAN+rVV10 relaxation, 4 runs (148 atoms): 158 to 296 s each on 8 vCPUs (AMD EPYC, Intel Xeon).", "r²SCAN+rVV10 single point, 3 runs (148 atoms): 406 to 533 s each on 16 vCPUs (AMD EPYC, Intel Xeon).", "rev-vdW-DF2 relaxation (148 atoms): 236 s on 8 vCPUs (AMD EPYC).", "rev-vdW-DF2 single point (148 atoms): 101 s on 16 vCPUs (AMD EPYC).", "vdW-DF2 relaxation (148 atoms): 2,100 s on 8 vCPUs (Intel Xeon).", "vdW-DF2 single point (148 atoms): 124 s on 16 vCPUs (AMD EPYC)."]}